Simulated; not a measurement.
{"formula": "BaNi2Cu", "space_group": "R-3m", "property": "relaxed structure and formation energy", "method": {"name": "r²SCAN", "program": "dft", "known_error": "On alloys and other crystals with few anions or none in our tests, it missed measured formation enthalpies by 0.05 eV per atom and volumes by 1.5% on average. Its competing phases and elements may have used any of our builds. Put on one zero, their energies agreed within 0.13 meV per atom in nine of ten, but about one magnetic run in fifty ended in another state."}, "notes": ["A learned potential took the relaxation's first steps, and DFT finished it. No distortion of lower symmetry was looked for, except any that an order of spins or orbitals brings, so the crystal may be unstable against one.", "The hull is built from a list of measured and predicted phases of these elements, in the same method. Most of those were relaxed by a learned potential and then loosely by DFT, which in a few left the potential's cell as it was.", "In our tests the cohesive energies of 22 transition metals missed by 0.4 eV per atom on average, and a compound carries its elements' errors in proportion.", "The states at the Fermi level are averaged over about 0.1 eV.", "The formation energy is relative to bcc Ba, ferromagnetic fcc Ni and fcc Cu.", "Our list of phases has no other structure of this formula, so none was compared."], "structure": {"cell": {"a": 4.156, "c": 15.872}, "sites": [["Ba", "3a", 0, 0, 0], ["Ni", "6c", 0, 0, 0.1783], ["Cu", "3b", 0, 0, 0.5]], "relaxed_in": "r²SCAN", "before_relaxation": {"source": "a calculated one from the Alexandria database", "space_group": "R-3m", "cell": {"a": 4.205, "c": 16.11}, "sites": [["Ba", "3a", 0, 0, 0], ["Ni", "6c", 0, 0, 0.1806], ["Cu", "3b", 0, 0, 0.5]]}}, "values": {"formation_energy_eV_per_atom": -0.001, "energy_above_hull_meV_per_atom": 18, "cohesive_energy_eV_per_atom": 3.81, "band_gap_eV": 0.0, "states_at_fermi_level_per_eV_per_atom": 0.63, "unenhanced_sommerfeld_coefficient_mJ_per_K2_per_mol_of_atoms": 1.48, "density_g_per_cm3": 6.68, "volume_Å3_per_atom": 19.79, "magnetic_order": "none", "dimensions_of_bonding": 3, "is_polar": false, "nearest_neighbours_Å": {"Ni–Cu": 2.41, "Ba–Ni": 2.83}, "neighbours": {"Ba": "8 Ni (2 at 2.83 and 6 at 3.44 Å, the nearest two 180° apart) and 6 Cu at 3.57 Å", "Ni": "3 Cu at 2.41 Å, 3 Ni at 2.43 Å and 4 Ba (1 at 2.83 and 3 at 3.44 Å)", "Cu": "6 Ni at 2.41 Å and 6 Ba at 3.57 Å [distorted icosahedron]"}, "lowest_mixture_of_other_formulas": [{"formula": "BaCu", "space_group": "P6_3/mmc", "share_of_atoms": 0.5, "formation_energy_eV_per_atom": -0.039, "structure_is_from": "the Materials Project"}, {"formula": "Ni", "share_of_atoms": 0.5}], "energy_above_that_mixture_meV_per_atom": 18}, "notes_on_the_results": {"notes": ["The relaxed crystal is itself among the listed phases, one from Alexandria.", "No lower state came from starting with parallel or opposed spins."]}, "run_times": {"relaxation_and_ground_state": ["The learned potential PET-OMat, first guess at the structure, which DFT may not use (4 atoms): 8 s on 4 vCPUs (AMD EPYC).", "r²SCAN single point, 9 runs: from 7 s (4 atoms, 675 k-points, light settings) to 31 s (8 atoms, 392 k-points, spin-polarised, light settings) on 4 vCPUs (AMD EPYC), summing to 2.1 min.", "r²SCAN single point, 2 runs (8 atoms, 392 k-points, spin-polarised, light settings): 17 to 18 s each on 16 vCPUs (AMD EPYC).", "r²SCAN relaxation (4 atoms, 675 k-points, 6 steps): 12 s on 4 vCPUs (AMD EPYC).", "r²SCAN relaxation (4 atoms, 2,560 k-points, 5 steps): 14 s on 16 vCPUs (AMD EPYC).", "r²SCAN single point with band energies (4 atoms, 675 k-points, bands at 264 k-points): 18 s on 4 vCPUs (AMD EPYC).", "Together these used 24 vCPU-minutes."]}}